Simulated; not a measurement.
{"material": "amorphous Ga₀.₆Ti₀.₄O₁.₇ on GaN", "family": "amorphous insulators on GaN and silicon carbide", "design": {"channel": "GaN", "host": "Ga", "guest": "Ti", "share": 0.4, "nitrogen": 0}, "what": "one periodic stack of amorphous Ga₀.₆Ti₀.₄O₁.₇ and GaN(0001), with two interfaces", "formula": "Ga146Ti17H18N120O82", "method": "Quenched from the melt with the learned potential PET-MAD, and partly relaxed in r²SCAN with the channel's inner planes held. The barriers use this stack's line-up, HSE06 edges for the channel, and dielectric-dependent PBE0 edges for the vibrating glass. The channel is two mirrored halves, whose backs are capped with hydrogen and face each other across a gap.", "check_against_measurements": {"summary": "Barriers for holes were compared with 18 photoemission values from three groups, mostly of simple oxides on GaN. A change of insulator within one group's values was 0.63 eV off, against 1.03 eV for predicting no change, but among the metal oxides alone it was hardly better than predicting no change. Barriers for electrons failed the same check (1.6 eV off, no better than no change), and oxynitrides, the interface's own dipole and the other properties are unchecked.", "properties": {"barrier for holes": {"bar": "missed, with an error in a change of 0.63 eV, where 0.5 was allowed and predicting no change gives 1.03", "least_change_taken_as_resolved": "0.65 eV"}}, "failed": {"barrier for electrons": "an error in a change of 1.63 eV, against a bar of 0.50 and 1.60 for predicting no change"}}, "known_limit": "Against 12 measured cases on GaN and SiC, ten of this method's conduction edges were within about 0.8 eV, as often high as low. MgO's was about 3 eV too low, and that of an oxide of Al and Ti 1.5 eV too high. So a change in the barrier for electrons between insulators was no better than predicting none.", "caveats": ["By our own rule, a cell is partly crystallised if its cations' strongest Bragg peak is over half a perfect crystal's. Glassy ones have 0.15 to 0.4 of it, and some lie between.", "The hybrid's gaps of these glasses can miss those of real films by about 2 eV either way. Silica's is 9.9 eV against a measured 8.9 (Afanas'ev and Stesmans, 2000), and MgO's barriers on GaN are 2.3 eV for holes and 0.1 for electrons, against a measured 1.2 and 2.8 (Supardan and colleagues, 2019)."], "against_photoemission": "This very pair wasn't compared. In the check's Ga₂O₃ on GaN, the insulator's conduction edge over the channel's valence edge is 0.38 eV below one group's measured value, and the barrier for holes is within 0.1 eV of one group's measured value. This design may miss by another amount.", "quench_ps": 13.8, "partly_crystallised": false, "strongest_bragg_peak_of_the_cations": 0.226, "barriers_ev": {"electrons": 1.578, "holes": 0.832}, "r2scan_gap_at_one_k_point_ev": 2.093, "largest_force_left_ev_angstrom": 0.103, "structure_from_learned_potential": {"lattice_angstrom": [[9.567, 5.524, 0.0], [-9.567, 5.524, 0.0], [0.0, 0.0, 45.643]], "sites_fractional": [["Ga", 0.0002, 0.5062, 0.615], ["Ga", 0.1603, 0.8326, 0.6128], ["Ga", 0.0014, 0.0086, 0.6147], ["Ga", 0.166, 0.344, 0.614], ["Ga", 0.3327, 0.673, 0.614], ["Ga", 0.331, 0.1709, 0.6137], ["Ga", 0.4942, 0.5021, 0.615], ["Ga", 0.6667, 0.8414, 0.6139], ["Ga", 0.4952, 0.0073, 0.6143], ["Ga", 0.671, 0.3426, 0.6163], ["Ga", 0.8274, 0.6784, 0.6171], ["Ga", 0.8337, 0.1723, 0.6144], ["N", 0.1656, 0.6691, 0.5999], ["N", 0.3276, 0.0027, 0.6], ["N", 0.1664, 0.1754, 0.601], ["N", 0.3342, 0.5079, 0.5997], ["N", 0.4995, 0.8413, 0.6007], ["N", 0.5011, 0.3374, 0.6018], ["N", 0.6602, 0.6702, 0.6008], ["N", 0.8341, 0.0062, 0.6004], ["N", 0.6651, 0.1725, 0.6015], ["N", 0.8346, 0.5129, 0.602], ["N", 0.9954, 0.8384, 0.6011], ["N", 0.9983, 0.3394, 0.6], ["Ga", 0.1664, 0.6662, 0.5575], ["Ga", 0.3328, 0.0002, 0.5575], ["Ga", 0.1664, 0.1677, 0.5579], ["Ga", 0.3339, 0.5011, 0.5575], ["Ga", 0.4999, 0.8341, 0.5579], ["Ga", 0.5009, 0.3341, 0.5583], ["Ga", 0.666, 0.6668, 0.5581], ["Ga", 0.8335, 0.0009, 0.5577], ["Ga", 0.6666, 0.1676, 0.5583], ["Ga", 0.8337, 0.5022, 0.5587], ["Ga", 0.9985, 0.8334, 0.5581], ["Ga", 1.0, 0.3343, 0.5577], ["N", 0.0, 0.5, 0.5438], ["N", 0.1667, 0.8333, 0.5438], ["N", 0.0, 0.0, 0.5438], ["N", 0.1667, 0.3333, 0.5438], ["N", 0.3333, 0.6667, 0.5438], ["N", 0.3333, 0.1667, 0.5438], ["N", 0.5, 0.5, 0.5438], ["N", 0.6667, 0.8333, 0.5438], ["N", 0.5, 0.0, 0.5438], ["N", 0.6667, 0.3333, 0.5438], ["N", 0.8333, 0.6667, 0.5438], ["N", 0.8333, 0.1667, 0.5438], ["Ga", 0.0, 0.5, 0.5009], ["Ga", 0.1667, 0.8333, 0.5009], ["Ga", 0.0, 0.0, 0.5009], ["Ga", 0.1667, 0.3333, 0.5009], ["Ga", 0.3333, 0.6667, 0.5009], ["Ga", 0.3333, 0.1667, 0.5009], ["Ga", 0.5, 0.5, 0.5009], ["Ga", 0.6667, 0.8333, 0.5009], ["Ga", 0.5, 0.0, 0.5009], ["Ga", 0.6667, 0.3333, 0.5009], ["Ga", 0.8333, 0.6667, 0.5009], ["Ga", 0.8333, 0.1667, 0.5009], ["N", 0.1667, 0.6667, 0.4869], ["N", 0.3333, 1.0, 0.4869], ["N", 0.1667, 0.1667, 0.4869], ["N", 0.3333, 0.5, 0.4869], ["N", 0.5, 0.8333, 0.4869], ["N", 0.5, 0.3333, 0.4869], ["N", 0.6667, 0.6667, 0.4869], ["N", 0.8333, 1.0, 0.4869], ["N", 0.6667, 0.1667, 0.4869], ["N", 0.8333, 0.5, 0.4869], ["N", 0.0, 0.8333, 0.4869], ["N", 1.0, 0.3333, 0.4869], ["Ga", 0.1667, 0.6667, 0.444], ["Ga", 0.3333, 1.0, 0.444], ["Ga", 0.1667, 0.1667, 0.444], ["Ga", 0.3333, 0.5, 0.444], ["Ga", 0.5, 0.8333, 0.444], ["Ga", 0.5, 0.3333, 0.444], ["Ga", 0.6667, 0.6667, 0.444], ["Ga", 0.8333, 1.0, 0.444], ["Ga", 0.6667, 0.1667, 0.444], ["Ga", 0.8333, 0.5, 0.444], ["Ga", 0.0, 0.8333, 0.444], ["Ga", 1.0, 0.3333, 0.444], ["N", 0.0, 0.5, 0.43], ["N", 0.1667, 0.8333, 0.43], ["N", 0.0, 0.0, 0.43], ["N", 0.1667, 0.3333, 0.43], ["N", 0.3333, 0.6667, 0.43], ["N", 0.3333, 0.1667, 0.43], ["N", 0.5, 0.5, 0.43], ["N", 0.6667, 0.8333, 0.43], ["N", 0.5, 0.0, 0.43], ["N", 0.6667, 0.3333, 0.43], ["N", 0.8333, 0.6667, 0.43], ["N", 0.8333, 0.1667, 0.43], ["Ga", 0.0, 0.5, 0.3871], ["Ga", 0.1667, 0.8333, 0.3871], ["Ga", 0.0, 0.0, 0.3871], ["Ga", 0.1667, 0.3333, 0.3871], ["Ga", 0.3333, 0.6667, 0.3871], ["Ga", 0.3333, 0.1667, 0.3871], ["Ga", 0.5, 0.5, 0.3871], ["Ga", 0.6667, 0.8333, 0.3871], ["Ga", 0.5, 0.0, 0.3871], ["Ga", 0.6667, 0.3333, 0.3871], ["Ga", 0.8333, 0.6667, 0.3871], ["Ga", 0.8333, 0.1667, 0.3871], ["N", 0.1667, 0.6667, 0.3731], ["N", 0.3333, 1.0, 0.3731], ["N", 0.1667, 0.1667, 0.3731], ["N", 0.3333, 0.5, 0.3731], ["N", 0.5, 0.8333, 0.3731], ["N", 0.5, 0.3333, 0.3731], ["N", 0.6667, 0.6667, 0.3731], ["N", 0.8333, 1.0, 0.3731], ["N", 0.6667, 0.1667, 0.3731], ["N", 0.8333, 0.5, 0.3731], ["N", 0.0, 0.8333, 0.3731], ["N", 1.0, 0.3333, 0.3731], ["H", 0.3333, 1.0, 0.3507], ["H", 0.1667, 0.1667, 0.3507], ["H", 0.3333, 0.5, 0.3507], ["H", 0.5, 0.8333, 0.3507], ["H", 0.6667, 0.6667, 0.3507], ["H", 0.6667, 0.1667, 0.3507], ["H", 0.8333, 0.5, 0.3507], ["H", 0.0, 0.8333, 0.3507], ["H", 1.0, 0.3333, 0.3507], ["Ga", 0.9957, 0.4954, 0.9989], ["Ga", 0.1645, 0.8251, 0.0029], ["Ga", 0.9977, 0.9954, 0.0069], ["Ga", 0.1665, 0.3368, 0.9994], ["Ga", 0.3244, 0.6628, 0.9985], ["Ga", 0.3311, 0.1565, 0.9997], ["Ga", 0.5001, 0.4958, 0.0003], ["Ga", 0.6577, 0.8264, 0.0002], ["Ga", 0.4991, 0.9939, 0.0005], ["Ga", 0.6628, 0.3308, 0.0002], ["Ga", 0.8319, 0.6667, 0.9986], ["Ga", 0.8357, 0.1673, 0.0005], ["N", 0.1611, 0.6582, 0.0156], ["N", 0.333, 0.995, 0.0146], ["N", 0.1662, 0.1644, 0.0129], ["N", 0.336, 0.5015, 0.0134], ["N", 0.4932, 0.8272, 0.0146], ["N", 0.4929, 0.3261, 0.0141], ["N", 0.6645, 0.6638, 0.0141], ["N", 0.8291, 0.9949, 0.0133], ["N", 0.6661, 0.1639, 0.014], ["N", 0.8279, 0.4991, 0.0133], ["N", 0.9976, 0.8297, 0.0153], ["N", 0.9983, 0.3304, 0.0148], ["Ga", 0.1663, 0.6645, 0.0573], ["Ga", 0.334, 0.9998, 0.0572], ["Ga", 0.1686, 0.1685, 0.0571], ["Ga", 0.3344, 0.5014, 0.0563], ["Ga", 0.4982, 0.832, 0.0569], ["Ga", 0.4995, 0.3328, 0.0568], ["Ga", 0.6666, 0.6661, 0.0566], ["Ga", 0.831, 0.9994, 0.0574], ["Ga", 0.6664, 0.1665, 0.0567], ["Ga", 0.8331, 0.5001, 0.0562], ["Ga", 0.9992, 0.831, 0.058], ["Ga", 1.0, 0.3338, 0.0568], ["N", 0.0, 0.5, 0.0709], ["N", 0.1667, 0.8333, 0.0709], ["N", 0.0, 0.0, 0.0709], ["N", 0.1667, 0.3333, 0.0709], ["N", 0.3333, 0.6667, 0.0709], ["N", 0.3333, 0.1667, 0.0709], ["N", 0.5, 0.5, 0.0709], ["N", 0.6667, 0.8333, 0.0709], ["N", 0.5, 0.0, 0.0709], ["N", 0.6667, 0.3333, 0.0709], ["N", 0.8333, 0.6667, 0.0709], ["N", 0.8333, 0.1667, 0.0709], ["Ga", 0.0, 0.5, 0.1138], ["Ga", 0.1667, 0.8333, 0.1138], ["Ga", 0.0, 0.0, 0.1138], ["Ga", 0.1667, 0.3333, 0.1138], ["Ga", 0.3333, 0.6667, 0.1138], ["Ga", 0.3333, 0.1667, 0.1138], ["Ga", 0.5, 0.5, 0.1138], ["Ga", 0.6667, 0.8333, 0.1138], ["Ga", 0.5, 0.0, 0.1138], ["Ga", 0.6667, 0.3333, 0.1138], ["Ga", 0.8333, 0.6667, 0.1138], ["Ga", 0.8333, 0.1667, 0.1138], ["N", 0.1667, 0.6667, 0.1278], ["N", 0.3333, 1.0, 0.1278], ["N", 0.1667, 0.1667, 0.1278], ["N", 0.3333, 0.5, 0.1278], ["N", 0.5, 0.8333, 0.1278], ["N", 0.5, 0.3333, 0.1278], ["N", 0.6667, 0.6667, 0.1278], ["N", 0.8333, 1.0, 0.1278], ["N", 0.6667, 0.1667, 0.1278], ["N", 0.8333, 0.5, 0.1278], ["N", 0.0, 0.8333, 0.1278], ["N", 1.0, 0.3333, 0.1278], ["Ga", 0.1667, 0.6667, 0.1707], ["Ga", 0.3333, 1.0, 0.1707], ["Ga", 0.1667, 0.1667, 0.1707], ["Ga", 0.3333, 0.5, 0.1707], ["Ga", 0.5, 0.8333, 0.1707], ["Ga", 0.5, 0.3333, 0.1707], ["Ga", 0.6667, 0.6667, 0.1707], ["Ga", 0.8333, 1.0, 0.1707], ["Ga", 0.6667, 0.1667, 0.1707], ["Ga", 0.8333, 0.5, 0.1707], ["Ga", 0.0, 0.8333, 0.1707], ["Ga", 1.0, 0.3333, 0.1707], ["N", 0.0, 0.5, 0.1847], ["N", 0.1667, 0.8333, 0.1847], ["N", 0.0, 0.0, 0.1847], ["N", 0.1667, 0.3333, 0.1847], ["N", 0.3333, 0.6667, 0.1847], ["N", 0.3333, 0.1667, 0.1847], ["N", 0.5, 0.5, 0.1847], ["N", 0.6667, 0.8333, 0.1847], ["N", 0.5, 0.0, 0.1847], ["N", 0.6667, 0.3333, 0.1847], ["N", 0.8333, 0.6667, 0.1847], ["N", 0.8333, 0.1667, 0.1847], ["Ga", 0.0, 0.5, 0.2276], ["Ga", 0.1667, 0.8333, 0.2276], ["Ga", 0.0, 0.0, 0.2276], ["Ga", 0.1667, 0.3333, 0.2276], ["Ga", 0.3333, 0.6667, 0.2276], ["Ga", 0.3333, 0.1667, 0.2276], ["Ga", 0.5, 0.5, 0.2276], ["Ga", 0.6667, 0.8333, 0.2276], ["Ga", 0.5, 0.0, 0.2276], ["Ga", 0.6667, 0.3333, 0.2276], ["Ga", 0.8333, 0.6667, 0.2276], ["Ga", 0.8333, 0.1667, 0.2276], ["N", 0.1667, 0.6667, 0.2416], ["N", 0.3333, 1.0, 0.2416], ["N", 0.1667, 0.1667, 0.2416], ["N", 0.3333, 0.5, 0.2416], ["N", 0.5, 0.8333, 0.2416], ["N", 0.5, 0.3333, 0.2416], ["N", 0.6667, 0.6667, 0.2416], ["N", 0.8333, 1.0, 0.2416], ["N", 0.6667, 0.1667, 0.2416], ["N", 0.8333, 0.5, 0.2416], ["N", 0.0, 0.8333, 0.2416], ["N", 1.0, 0.3333, 0.2416], ["H", 0.3333, 1.0, 0.264], ["H", 0.1667, 0.1667, 0.264], ["H", 0.3333, 0.5, 0.264], ["H", 0.5, 0.8333, 0.264], ["H", 0.6667, 0.6667, 0.264], ["H", 0.6667, 0.1667, 0.264], ["H", 0.8333, 0.5, 0.264], ["H", 0.0, 0.8333, 0.264], ["H", 1.0, 0.3333, 0.264], ["O", 0.7167, 0.3684, 0.6556], ["O", 0.9779, 0.0197, 0.7601], ["O", 0.7299, 0.088, 0.7551], ["O", 0.4216, 0.2957, 0.8403], ["O", 0.1669, 0.866, 0.8604], ["Ga", 0.6246, 0.0921, 0.723], ["O", 0.054, 0.2395, 0.8439], ["O", 0.6703, 0.8749, 0.6546], ["O", 0.4658, 0.9925, 0.6551], ["O", 0.2987, 0.6694, 0.958], ["O", 0.5173, 0.9837, 0.9597], ["Ga", 0.6558, 0.1209, 0.7897], ["O", 0.2701, 0.3528, 0.7047], ["O", 0.6869, 0.2796, 0.8559], ["Ga", 0.2782, 0.4722, 0.9329], ["O", 0.5464, 0.9161, 0.7078], ["Ti", 0.4737, 0.734, 0.7328], ["Ga", 0.2944, 0.9743, 0.6715], ["Ga", 0.1083, 0.6196, 0.9362], ["O", 0.3343, 0.8759, 0.9164], ["Ga", 0.1562, 0.6736, 0.6775], ["O", 0.3579, 0.8097, 0.754], ["O", 0.6415, 0.6098, 0.8014], ["O", 0.5862, 0.8735, 0.9034], ["O", 0.3103, 0.3132, 0.9213], ["O", 0.8687, 0.8232, 0.7108], ["O", 0.8317, 0.029, 0.7051], ["O", 0.7925, 0.7247, 0.6557], ["Ga", 0.0831, 0.9647, 0.851], ["Ti", 0.2995, 0.2133, 0.6916], ["O", 0.8168, 0.2149, 0.8125], ["O", 0.5017, 0.9653, 0.8038], ["Ti", 0.8472, 0.9148, 0.6771], ["Ga", 0.8435, 0.3772, 0.8321], ["O", 0.1908, 0.1273, 0.8718], ["O", 0.8188, 0.1601, 0.9603], ["Ti", 0.4605, 0.3045, 0.9379], ["O", 0.8481, 0.5157, 0.81], ["O", 0.5067, 0.6639, 0.6959], ["Ga", 0.4474, 0.5206, 0.7849], ["O", 0.6245, 0.2942, 0.9605], ["O", 0.7304, 0.1736, 0.9099], ["O", 0.353, 0.7469, 0.8593], ["Ti", 0.7446, 0.8634, 0.8842], ["Ti", 0.1091, 0.3989, 0.8737], ["O", 0.822, 0.7152, 0.9604], ["O", 0.4688, 0.0505, 0.8685], ["O", 0.2895, 0.4567, 0.8581], ["O", 0.889, 0.8712, 0.8563], ["Ti", 0.8085, 0.974, 0.7428], ["Ga", 0.1442, 0.151, 0.9081], ["Ga", 0.6406, 0.3598, 0.6914], ["Ga", 0.5045, 0.2393, 0.8651], ["Ga", 0.883, 0.107, 0.8296], ["O", 0.8341, 0.5942, 0.758], ["Ti", 0.3103, 0.498, 0.6809], ["O", 0.3403, 0.6942, 0.6552], ["O", 0.9779, 0.4918, 0.9602], ["O", 0.1952, 0.3922, 0.6527], ["Ga", 0.6309, 0.6167, 0.6781], ["O", 0.0598, 0.5365, 0.7677], ["O", 0.7117, 0.544, 0.7033], ["Ga", 0.6917, 0.475, 0.7849], ["O", 0.9453, 0.7996, 0.8016], ["O", 0.2918, 0.3664, 0.8009], ["Ga", 0.0741, 0.509, 0.7304], ["O", 0.3415, 0.1305, 0.9581], ["O", 0.7229, 0.2623, 0.7053], ["O", 0.4683, 0.2814, 0.7059], ["Ga", 0.6552, 0.1588, 0.9463], ["Ga", 0.504, 0.8542, 0.6704], ["Ga", 0.4298, 0.6416, 0.8471], ["O", 0.6226, 0.7299, 0.8528], ["O", 0.2283, 0.0396, 0.7067], ["Ga", 0.6585, 0.1108, 0.8727], ["O", 0.8583, 0.1985, 0.6541], ["Ti", 0.3573, 0.7918, 0.7951], ["O", 0.1678, 0.3514, 0.9609], ["O", 0.2757, 0.8454, 0.7014], ["O", 0.5151, 0.4061, 0.766], ["Ti", 0.0817, 0.9669, 0.7803], ["O", 0.1901, 0.7687, 0.8035], ["O", 0.0467, 0.2508, 0.9043], ["O", 0.0043, 0.6173, 0.7071], ["O", 0.5337, 0.4816, 0.9596], ["O", 0.9908, 0.4401, 0.8578], ["O", 0.1479, 0.8081, 0.9639], ["Ti", 0.8869, 0.338, 0.6771], ["O", 0.9961, 0.0135, 0.6555], ["Ti", 0.275, 0.9231, 0.7374], ["O", 0.3182, 0.1452, 0.6542], ["Ti", 0.7755, 0.7804, 0.82], ["O", 0.1694, 0.5212, 0.9087], ["Ga", 0.9333, 0.775, 0.9258], ["O", 0.4097, 0.6569, 0.807], ["O", 0.1319, 0.0699, 0.8161], ["Ga", 0.2402, 0.9484, 0.9382], ["O", 0.4789, 0.4908, 0.656], ["O", 0.087, 0.8231, 0.752], ["O", 0.798, 0.9425, 0.8072], ["O", 0.6484, 0.8091, 0.7493], ["O", 0.017, 0.5111, 0.6558], ["Ga", 0.6359, 0.6603, 0.9404], ["Ga", 0.8779, 0.1485, 0.9224], ["O", 0.7617, 0.0338, 0.8617], ["Ti", 0.2469, 0.2731, 0.8333], ["O", 0.8622, 0.9828, 0.9126], ["Ga", 0.4535, 0.2183, 0.7633], ["O", 0.5232, 0.2765, 0.9051], ["O", 0.1514, 0.8164, 0.6532], ["O", 0.4681, 0.0845, 0.7394], ["O", 0.0938, 0.9776, 0.9265], ["O", 0.9896, 0.3509, 0.7078], ["O", 0.618, 0.2654, 0.7848], ["O", 0.2714, 0.0688, 0.7668], ["O", 0.0374, 0.7036, 0.9127], ["O", 0.3966, 0.5775, 0.7517], ["Ga", 0.0093, 0.6559, 0.7859], ["O", 0.6133, 0.7983, 0.9609], ["Ti", 0.4737, 0.8061, 0.9343], ["Ti", 0.8882, 0.6741, 0.7227], ["Ti", 0.315, 0.8693, 0.8748], ["O", 0.7543, 0.718, 0.9076], ["O", 0.4554, 0.6221, 0.9236], ["O", 0.2329, 0.5886, 0.7048]]}, "structure_after_r2scan": {"lattice_angstrom": [[9.567, 5.524, 0.0], [-9.567, 5.524, 0.0], [0.0, 0.0, 45.643]], "sites_fractional": [["Ga", 0.0022, 0.504, 0.615], ["Ga", 0.163, 0.8304, 0.6134], ["Ga", 0.0034, 0.0059, 0.6146], ["Ga", 0.1681, 0.3417, 0.6141], ["Ga", 0.3354, 0.6706, 0.6142], ["Ga", 0.3326, 0.1675, 0.6142], ["Ga", 0.4963, 0.4995, 0.6147], ["Ga", 0.669, 0.8389, 0.6139], ["Ga", 0.4974, 0.0041, 0.6146], ["Ga", 0.6729, 0.3392, 0.6159], ["Ga", 0.8293, 0.675, 0.6167], ["Ga", 0.8358, 0.1698, 0.6141], ["N", 0.1681, 0.6673, 0.6], ["N", 0.33, 0.0002, 0.6002], ["N", 0.1687, 0.1731, 0.601], ["N", 0.3362, 0.5057, 0.5996], ["N", 0.5018, 0.8391, 0.6007], ["N", 0.5024, 0.3343, 0.6018], ["N", 0.6622, 0.6681, 0.6007], ["N", 0.8362, 0.0036, 0.6002], ["N", 0.6667, 0.1694, 0.6013], ["N", 0.8365, 0.5102, 0.6018], ["N", 0.9981, 0.8359, 0.6012], ["N", 0.0005, 0.3377, 0.5999], ["Ga", 0.1667, 0.6661, 0.5577], ["Ga", 0.333, 0.9999, 0.5577], ["Ga", 0.1668, 0.1676, 0.5581], ["Ga", 0.334, 0.501, 0.5576], ["Ga", 0.5002, 0.834, 0.558], ["Ga", 0.5008, 0.3336, 0.5584], ["Ga", 0.6661, 0.6666, 0.5581], ["Ga", 0.8338, 0.0006, 0.5578], ["Ga", 0.6666, 0.1671, 0.5583], ["Ga", 0.8341, 0.5021, 0.5587], ["Ga", 0.999, 0.8331, 0.5582], ["Ga", 0.0003, 0.3342, 0.5577], ["N", 0.0, 0.5, 0.5438], ["N", 0.1667, 0.8333, 0.5438], ["N", 0.0, 0.0, 0.5438], ["N", 0.1667, 0.3333, 0.5438], ["N", 0.3333, 0.6667, 0.5438], ["N", 0.3333, 0.1667, 0.5438], ["N", 0.5, 0.5, 0.5438], ["N", 0.6667, 0.8333, 0.5438], ["N", 0.5, 0.0, 0.5438], ["N", 0.6667, 0.3333, 0.5438], ["N", 0.8333, 0.6667, 0.5438], ["N", 0.8333, 0.1667, 0.5438], ["Ga", 0.0, 0.5, 0.5009], ["Ga", 0.1667, 0.8333, 0.5009], ["Ga", 0.0, 0.0, 0.5009], ["Ga", 0.1667, 0.3333, 0.5009], ["Ga", 0.3333, 0.6667, 0.5009], ["Ga", 0.3333, 0.1667, 0.5009], ["Ga", 0.5, 0.5, 0.5009], ["Ga", 0.6667, 0.8333, 0.5009], ["Ga", 0.5, 0.0, 0.5009], ["Ga", 0.6667, 0.3333, 0.5009], ["Ga", 0.8333, 0.6667, 0.5009], ["Ga", 0.8333, 0.1667, 0.5009], ["N", 0.1667, 0.6667, 0.4869], ["N", 0.3333, 1.0, 0.4869], ["N", 0.1667, 0.1667, 0.4869], ["N", 0.3333, 0.5, 0.4869], ["N", 0.5, 0.8333, 0.4869], ["N", 0.5, 0.3333, 0.4869], ["N", 0.6667, 0.6667, 0.4869], ["N", 0.8333, 1.0, 0.4869], ["N", 0.6667, 0.1667, 0.4869], ["N", 0.8333, 0.5, 0.4869], ["N", 0.0, 0.8333, 0.4869], ["N", 1.0, 0.3333, 0.4869], ["Ga", 0.1667, 0.6667, 0.444], ["Ga", 0.3333, 1.0, 0.444], ["Ga", 0.1667, 0.1667, 0.444], ["Ga", 0.3333, 0.5, 0.444], ["Ga", 0.5, 0.8333, 0.444], ["Ga", 0.5, 0.3333, 0.444], ["Ga", 0.6667, 0.6667, 0.444], ["Ga", 0.8333, 1.0, 0.444], ["Ga", 0.6667, 0.1667, 0.444], ["Ga", 0.8333, 0.5, 0.444], ["Ga", 0.0, 0.8333, 0.444], ["Ga", 1.0, 0.3333, 0.444], ["N", 0.0, 0.5, 0.43], ["N", 0.1667, 0.8333, 0.43], ["N", 0.0, 0.0, 0.43], ["N", 0.1667, 0.3333, 0.43], ["N", 0.3333, 0.6667, 0.43], ["N", 0.3333, 0.1667, 0.43], ["N", 0.5, 0.5, 0.43], ["N", 0.6667, 0.8333, 0.43], ["N", 0.5, 0.0, 0.43], ["N", 0.6667, 0.3333, 0.43], ["N", 0.8333, 0.6667, 0.43], ["N", 0.8333, 0.1667, 0.43], ["Ga", 0.0, 0.5, 0.3871], ["Ga", 0.1667, 0.8333, 0.3871], ["Ga", 0.0, 0.0, 0.3871], ["Ga", 0.1667, 0.3333, 0.3871], ["Ga", 0.3333, 0.6667, 0.3871], ["Ga", 0.3333, 0.1667, 0.3871], ["Ga", 0.5, 0.5, 0.3871], ["Ga", 0.6667, 0.8333, 0.3871], ["Ga", 0.5, 0.0, 0.3871], ["Ga", 0.6667, 0.3333, 0.3871], ["Ga", 0.8333, 0.6667, 0.3871], ["Ga", 0.8333, 0.1667, 0.3871], ["N", 0.1667, 0.6667, 0.3731], ["N", 0.3333, 1.0, 0.3731], ["N", 0.1667, 0.1667, 0.3731], ["N", 0.3333, 0.5, 0.3731], ["N", 0.5, 0.8333, 0.3731], ["N", 0.5, 0.3333, 0.3731], ["N", 0.6667, 0.6667, 0.3731], ["N", 0.8333, 1.0, 0.3731], ["N", 0.6667, 0.1667, 0.3731], ["N", 0.8333, 0.5, 0.3731], ["N", 0.0, 0.8333, 0.3731], ["N", 1.0, 0.3333, 0.3731], ["H", 0.3333, 1.0, 0.3507], ["H", 0.1667, 0.1667, 0.3507], ["H", 0.3333, 0.5, 0.3507], ["H", 0.5, 0.8333, 0.3507], ["H", 0.6667, 0.6667, 0.3507], ["H", 0.6667, 0.1667, 0.3507], ["H", 0.8333, 0.5, 0.3507], ["H", 0.0, 0.8333, 0.3507], ["H", 1.0, 0.3333, 0.3507], ["Ga", 0.9989, 0.4965, 0.9986], ["Ga", 0.1675, 0.8254, 0.0022], ["Ga", 0.9997, 0.9957, 0.0063], ["Ga", 0.1691, 0.3373, 0.9991], ["Ga", 0.3278, 0.6632, 0.9984], ["Ga", 0.3336, 0.1569, 0.9991], ["Ga", 0.5033, 0.4964, 1.0], ["Ga", 0.6603, 0.827, 0.9998], ["Ga", 0.5023, 0.9949, 0.9997], ["Ga", 0.6657, 0.3309, 0.9999], ["Ga", 0.8342, 0.6674, 0.9984], ["Ga", 0.8387, 0.1678, 0.0005], ["N", 0.1643, 0.659, 0.0153], ["N", 0.3359, 0.9956, 0.0142], ["N", 0.1687, 0.1645, 0.0127], ["N", 0.3389, 0.5019, 0.0133], ["N", 0.496, 0.8281, 0.0143], ["N", 0.4957, 0.3263, 0.0138], ["N", 0.6671, 0.6645, 0.0141], ["N", 0.8311, 0.995, 0.0134], ["N", 0.6686, 0.1642, 0.0139], ["N", 0.8306, 0.4995, 0.0131], ["N", 0.0009, 0.8303, 0.0149], ["N", 0.0015, 0.3315, 0.0147], ["Ga", 0.1666, 0.6646, 0.0571], ["Ga", 0.3344, 0.9998, 0.0568], ["Ga", 0.1689, 0.1686, 0.0569], ["Ga", 0.3347, 0.5015, 0.0562], ["Ga", 0.4983, 0.8321, 0.0566], ["Ga", 0.4997, 0.3327, 0.0566], ["Ga", 0.6667, 0.6661, 0.0565], ["Ga", 0.8313, 0.9994, 0.0573], ["Ga", 0.6665, 0.1664, 0.0566], ["Ga", 0.8333, 0.5001, 0.056], ["Ga", 0.9996, 0.831, 0.0577], ["Ga", 0.0004, 0.334, 0.0567], ["N", 0.0, 0.5, 0.0709], ["N", 0.1667, 0.8333, 0.0709], ["N", 0.0, 0.0, 0.0709], ["N", 0.1667, 0.3333, 0.0709], ["N", 0.3333, 0.6667, 0.0709], ["N", 0.3333, 0.1667, 0.0709], ["N", 0.5, 0.5, 0.0709], ["N", 0.6667, 0.8333, 0.0709], ["N", 0.5, 0.0, 0.0709], ["N", 0.6667, 0.3333, 0.0709], ["N", 0.8333, 0.6667, 0.0709], ["N", 0.8333, 0.1667, 0.0709], ["Ga", 0.0, 0.5, 0.1138], ["Ga", 0.1667, 0.8333, 0.1138], ["Ga", 0.0, 0.0, 0.1138], ["Ga", 0.1667, 0.3333, 0.1138], ["Ga", 0.3333, 0.6667, 0.1138], ["Ga", 0.3333, 0.1667, 0.1138], ["Ga", 0.5, 0.5, 0.1138], ["Ga", 0.6667, 0.8333, 0.1138], ["Ga", 0.5, 0.0, 0.1138], ["Ga", 0.6667, 0.3333, 0.1138], ["Ga", 0.8333, 0.6667, 0.1138], ["Ga", 0.8333, 0.1667, 0.1138], ["N", 0.1667, 0.6667, 0.1278], ["N", 0.3333, 1.0, 0.1278], ["N", 0.1667, 0.1667, 0.1278], ["N", 0.3333, 0.5, 0.1278], ["N", 0.5, 0.8333, 0.1278], ["N", 0.5, 0.3333, 0.1278], ["N", 0.6667, 0.6667, 0.1278], ["N", 0.8333, 1.0, 0.1278], ["N", 0.6667, 0.1667, 0.1278], ["N", 0.8333, 0.5, 0.1278], ["N", 0.0, 0.8333, 0.1278], ["N", 1.0, 0.3333, 0.1278], ["Ga", 0.1667, 0.6667, 0.1707], ["Ga", 0.3333, 1.0, 0.1707], ["Ga", 0.1667, 0.1667, 0.1707], ["Ga", 0.3333, 0.5, 0.1707], ["Ga", 0.5, 0.8333, 0.1707], ["Ga", 0.5, 0.3333, 0.1707], ["Ga", 0.6667, 0.6667, 0.1707], ["Ga", 0.8333, 1.0, 0.1707], ["Ga", 0.6667, 0.1667, 0.1707], ["Ga", 0.8333, 0.5, 0.1707], ["Ga", 0.0, 0.8333, 0.1707], ["Ga", 1.0, 0.3333, 0.1707], ["N", 0.0, 0.5, 0.1847], ["N", 0.1667, 0.8333, 0.1847], ["N", 0.0, 0.0, 0.1847], ["N", 0.1667, 0.3333, 0.1847], ["N", 0.3333, 0.6667, 0.1847], ["N", 0.3333, 0.1667, 0.1847], ["N", 0.5, 0.5, 0.1847], ["N", 0.6667, 0.8333, 0.1847], ["N", 0.5, 0.0, 0.1847], ["N", 0.6667, 0.3333, 0.1847], ["N", 0.8333, 0.6667, 0.1847], ["N", 0.8333, 0.1667, 0.1847], ["Ga", 0.0, 0.5, 0.2276], ["Ga", 0.1667, 0.8333, 0.2276], ["Ga", 0.0, 0.0, 0.2276], ["Ga", 0.1667, 0.3333, 0.2276], ["Ga", 0.3333, 0.6667, 0.2276], ["Ga", 0.3333, 0.1667, 0.2276], ["Ga", 0.5, 0.5, 0.2276], ["Ga", 0.6667, 0.8333, 0.2276], ["Ga", 0.5, 0.0, 0.2276], ["Ga", 0.6667, 0.3333, 0.2276], ["Ga", 0.8333, 0.6667, 0.2276], ["Ga", 0.8333, 0.1667, 0.2276], ["N", 0.1667, 0.6667, 0.2416], ["N", 0.3333, 1.0, 0.2416], ["N", 0.1667, 0.1667, 0.2416], ["N", 0.3333, 0.5, 0.2416], ["N", 0.5, 0.8333, 0.2416], ["N", 0.5, 0.3333, 0.2416], ["N", 0.6667, 0.6667, 0.2416], ["N", 0.8333, 1.0, 0.2416], ["N", 0.6667, 0.1667, 0.2416], ["N", 0.8333, 0.5, 0.2416], ["N", 0.0, 0.8333, 0.2416], ["N", 1.0, 0.3333, 0.2416], ["H", 0.3333, 1.0, 0.264], ["H", 0.1667, 0.1667, 0.264], ["H", 0.3333, 0.5, 0.264], ["H", 0.5, 0.8333, 0.264], ["H", 0.6667, 0.6667, 0.264], ["H", 0.6667, 0.1667, 0.264], ["H", 0.8333, 0.5, 0.264], ["H", 0.0, 0.8333, 0.264], ["H", 1.0, 0.3333, 0.264], ["O", 0.7202, 0.3586, 0.6549], ["O", 0.9922, 0.0138, 0.7595], ["O", 0.7415, 0.0842, 0.7554], ["O", 0.4386, 0.2976, 0.8392], ["O", 0.1823, 0.8652, 0.8596], ["Ga", 0.6347, 0.0867, 0.7235], ["O", 0.0704, 0.2379, 0.8443], ["O", 0.6753, 0.8698, 0.6547], ["O", 0.4695, 0.9857, 0.6553], ["O", 0.3073, 0.6644, 0.9576], ["O", 0.5242, 0.9868, 0.959], ["Ga", 0.6714, 0.1185, 0.7906], ["O", 0.2779, 0.3471, 0.7046], ["O", 0.7001, 0.2799, 0.8556], ["Ga", 0.2883, 0.4778, 0.9336], ["O", 0.5575, 0.9109, 0.7082], ["Ti", 0.4894, 0.7307, 0.7336], ["Ga", 0.2999, 0.9679, 0.6728], ["Ga", 0.1138, 0.6194, 0.9353], ["O", 0.3409, 0.8708, 0.9158], ["Ga", 0.1623, 0.6673, 0.6779], ["O", 0.3726, 0.8045, 0.755], ["O", 0.6577, 0.608, 0.8017], ["O", 0.5938, 0.876, 0.9029], ["O", 0.3233, 0.3192, 0.9211], ["O", 0.879, 0.8146, 0.7095], ["O", 0.842, 0.0229, 0.7055], ["O", 0.7956, 0.7174, 0.6553], ["Ga", 0.0987, 0.9657, 0.8516], ["Ti", 0.3036, 0.2049, 0.6922], ["O", 0.8331, 0.2137, 0.8129], ["O", 0.5167, 0.9632, 0.8041], ["Ti", 0.8526, 0.9078, 0.677], ["Ga", 0.8579, 0.3763, 0.8321], ["O", 0.2117, 0.1289, 0.8721], ["O", 0.8266, 0.1622, 0.9604], ["Ti", 0.4702, 0.3062, 0.9377], ["O", 0.8645, 0.514, 0.8095], ["O", 0.5145, 0.6591, 0.696], ["Ga", 0.4619, 0.5157, 0.7851], ["O", 0.6327, 0.2963, 0.9601], ["O", 0.7442, 0.1768, 0.9098], ["O", 0.3682, 0.7495, 0.8564], ["Ti", 0.7572, 0.8659, 0.8842], ["Ti", 0.1231, 0.3975, 0.8737], ["O", 0.829, 0.7168, 0.9601], ["O", 0.4823, 0.0512, 0.8684], ["O", 0.3042, 0.457, 0.8583], ["O", 0.9043, 0.8764, 0.857], ["Ti", 0.8225, 0.9732, 0.7435], ["Ga", 0.1603, 0.1548, 0.9079], ["Ga", 0.6469, 0.3503, 0.6908], ["Ga", 0.5173, 0.2398, 0.8649], ["Ga", 0.8991, 0.1058, 0.8302], ["O", 0.844, 0.5893, 0.7576], ["Ti", 0.3168, 0.4916, 0.6808], ["O", 0.3473, 0.6887, 0.6552], ["O", 0.9866, 0.4924, 0.9599], ["O", 0.2, 0.3864, 0.6528], ["Ga", 0.6357, 0.6095, 0.6779], ["O", 0.0664, 0.5236, 0.767], ["O", 0.7181, 0.5351, 0.7023], ["Ga", 0.7058, 0.4726, 0.7853], ["O", 0.957, 0.7985, 0.8026], ["O", 0.3024, 0.362, 0.8003], ["Ga", 0.0801, 0.4971, 0.7298], ["O", 0.3484, 0.1314, 0.9577], ["O", 0.7301, 0.2546, 0.7048], ["O", 0.4749, 0.2742, 0.7047], ["Ga", 0.6647, 0.1616, 0.9457], ["Ga", 0.5094, 0.8487, 0.6709], ["Ga", 0.4447, 0.6396, 0.8474], ["O", 0.6373, 0.7318, 0.8534], ["O", 0.2358, 0.0324, 0.7076], ["Ga", 0.6724, 0.1124, 0.8728], ["O", 0.862, 0.1901, 0.6537], ["Ti", 0.3735, 0.7873, 0.7966], ["O", 0.1754, 0.3489, 0.9605], ["O", 0.2851, 0.8387, 0.7022], ["O", 0.5279, 0.4002, 0.7665], ["Ti", 0.0931, 0.9606, 0.7809], ["O", 0.2028, 0.757, 0.8033], ["O", 0.0564, 0.2467, 0.9038], ["O", 0.0107, 0.6084, 0.7072], ["O", 0.5405, 0.4846, 0.9595], ["O", 0.0053, 0.4377, 0.8574], ["O", 0.1597, 0.8084, 0.9632], ["Ti", 0.8927, 0.3303, 0.6767], ["O", 0.0, 0.0071, 0.6552], ["Ti", 0.289, 0.9155, 0.7389], ["O", 0.3183, 0.1364, 0.6545], ["Ti", 0.7902, 0.7803, 0.8203], ["O", 0.178, 0.521, 0.9085], ["Ga", 0.9405, 0.7766, 0.9255], ["O", 0.4282, 0.6527, 0.807], ["O", 0.145, 0.068, 0.8164], ["Ga", 0.2512, 0.9492, 0.9376], ["O", 0.483, 0.487, 0.6556], ["O", 0.1022, 0.8168, 0.7539], ["O", 0.8127, 0.9427, 0.8073], ["O", 0.6653, 0.8048, 0.749], ["O", 0.0205, 0.5055, 0.6556], ["Ga", 0.6441, 0.6626, 0.9401], ["Ga", 0.8895, 0.1487, 0.923], ["O", 0.7767, 0.0353, 0.8621], ["Ti", 0.2612, 0.2714, 0.8331], ["O", 0.8674, 0.9791, 0.9143], ["Ga", 0.4658, 0.2114, 0.7653], ["O", 0.5301, 0.2728, 0.9051], ["O", 0.1586, 0.8113, 0.6537], ["O", 0.4794, 0.0812, 0.7397], ["O", 0.1053, 0.9778, 0.9254], ["O", 0.996, 0.3403, 0.7068], ["O", 0.6331, 0.2619, 0.7854], ["O", 0.2844, 0.0602, 0.7681], ["O", 0.0382, 0.699, 0.9121], ["O", 0.4114, 0.5723, 0.7517], ["Ga", 0.0243, 0.6484, 0.7849], ["O", 0.6213, 0.8006, 0.9604], ["Ti", 0.4818, 0.8081, 0.9335], ["Ti", 0.891, 0.6626, 0.7217], ["Ti", 0.3307, 0.8694, 0.8738], ["O", 0.7619, 0.7175, 0.9072], ["O", 0.4654, 0.6255, 0.9225], ["O", 0.237, 0.5791, 0.7043]]}, "definitions": "The barrier for holes is the channel's valence edge less the insulator's, and that for electrons is the insulator's conduction edge less the channel's. By our own rule, the glass's valence edge passes over one filled level for every 20 anions, which in oxides usually puts it 0.2 to 0.7 eV under the highest, and with nitrogen can put it further. Its conduction edge passes over up to as many empty levels that are spread over fewer than ten atoms.", "run_times": ["r²SCAN and HSE06 on the channel's crystal (4 atoms): 11 s on 16 vCPUs (Intel Xeon).", "melt, quench and vibrations of the glass with PET-MAD, 6 runs (116 atoms): 2,229 to 3,043 s each on 4 vCPUs (AMD EPYC).", "r²SCAN relaxation of the glass in the DFT code, 6 runs (116 atoms): 221 to 448 s each on 16 vCPUs (AMD EPYC).", "levels of the glass in the DFT code, once with HSE06 and twice with dielectric-dependent PBE0, 6 runs (116 atoms): 527 to 951 s each on 16 vCPUs (AMD EPYC, Intel Xeon).", "melt and quench of the insulator on the channel with PET-MAD, 10 runs (293 atoms): 1,078 to 2,551 s each on 16 vCPUs (AMD EPYC, Intel Xeon).", "r²SCAN relaxation of the stack in the DFT code, 10 runs (383 atoms): 368 to 882 s each on 16 vCPUs (AMD EPYC, Intel Xeon)."]}